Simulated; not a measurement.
{"formula": "LiSrAsS3", "space_group": "P2_1/c", "property": "spin–orbit splittings at the band edges", "method": {"name": "r²SCAN with spin–orbit coupling", "program": "dft", "known_error": "In our tests on 11 semiconductors with no atom heavier than tellurium, r²SCAN's split-off energies were typically 5% under the measured ones (in Carrier and Wei, arXiv:cond-mat/0403409), while its gaps are usually too narrow, and its spin splittings have had only one test against measurement (Sakano et al., arXiv:1205.3005)."}, "notes": ["The bands, and so the gap, were made self-consistent with spin–orbit coupling, with no atom moved.", "The crystal has an inversion, which with time reversal keeps every level twofold, so no band's spins are split.", "Coordinates of k are in the reciprocal axes of the conventional cell.", "The remaining notes are on the crystal's structure and ground state.", "The gap in r²SCAN is typically 20 to 30% too narrow, by our tests."], "values": {"r²SCAN_gap_without_the_coupling_eV": 2.09, "r²SCAN_gap_with_the_coupling_eV": 2.09, "valence_top_at": "near k = (0.33, 0, 0)", "conduction_bottom_at": "zone-boundary point k = (0.5, 0, 0)", "valence_spin_splitting_meV": 0, "valence_spin_splitting_coefficient_α_eV_Å": 0, "conduction_spin_splitting_meV": 0, "conduction_spin_splitting_coefficient_α_eV_Å": 0}, "structure": {"cell": {"a": 5.974, "b": 12.209, "c": 7.788, "beta": 92.63}, "sites": [["Li", "4e", 0.2491, 0.227, 0.1387], ["Sr", "4e", 0.2595, 0.5726, 0.1662], ["As", "4e", 0.2205, 0.5987, 0.6658], ["S", "4e", 0.1503, 0.1318, 0.8552], ["S", "4e", 0.2369, 0.057, 0.3343], ["S", "4e", 0.3311, 0.7233, 0.8687]], "relaxed_in": "r²SCAN", "starting_structure": "a guess, made by putting other elements into another crystal's structure, and relaxing or resizing it with learned potentials"}, "ground_state": {"method": "r²SCAN", "program": "dft", "energy_above_hull_meV_per_atom": 0, "magnetic_order": "none"}, "notes_on_the_results": {"notes": ["Without the coupling, neither edge is a threefold level that lies clear of the other bands, so no split-off energy is given."]}, "run_times": {"this_property": ["r²SCAN+SOC single point with band energies (24 atoms, 16 k-points, with a search for the band edges over many further k-points): 23 s on 16 vCPUs (AMD EPYC)."]}}